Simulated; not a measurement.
{"formula": "ScAsS3", "space_group": "Pnma", "property": "point defect", "of": {"defect": "Zr on Sc's site"}, "method": {"name": "r²SCAN+rVV10 supercell at one k-point, searched from several starting structures in PBEsol, corrected for its size, and set against HSE06's band edges", "program": "VASP 6.6.1, with our DFT code for the band edges and the permittivity, and pydefect 0.10.1 for the correction"}, "notes": ["Charges from +1 to −1 were calculated, in a supercell of 60 atoms whose images lie 9.5 Å apart. There, at one mean-value k-point, away from Γ, VASP relaxed eleven defect structures with PBEsol, and then, with r²SCAN+rVV10, the best at each charge that the defect held. A relaxation stops, often at its first step in the second functional, once it is predicted to gain under 4 meV more in the first or 8 meV in the second, and that gain is counted. One that runs out of steps may have up to 50 meV left. The size correction (after Kumagai and Oba) uses a static permittivity of 14 to 21 by axis.", "Only the nearest neighbours are listed, so longer bonds may be left out."], "caution": "Some of these results are doubtful; see the notes after them.", "values": {"host_band_gap_eV": 1.59, "stable_charges": [1], "further_charges_may_be_stable": true, "transition_levels": [], "formation_energy_with_fermi_level_at_valence_band_top_eV": {"+1": -0.87}, "formation_energy_with_fermi_level_in_mid_gap_eV": -0.07, "growth_for_these_energies": {"favours_the_defect": "most", "chemical_potentials_from_elements_at_0_K_eV": {"Zr": -5.13, "Sc": -5.22}, "in_equilibrium_with": ["the phases into which the crystal would decompose, in its place", "solid As₂S₃ from the Materials Project", "solid Sc₂S₃ from the Materials Project", "solid As₄S₄ from the Materials Project", "solid ZrS₃ from the Materials Project"]}}, "structure": {"cell": {"a": 9.532, "b": 3.614, "c": 12.889}, "sites": [["Sc", "4c", 0.1503, 0.25, 0.0364], ["As", "4c", 0.0607, 0.25, 0.639], ["S", "4c", 0.1624, 0.25, 0.478], ["S", "4c", 0.304, 0.25, 0.2062], ["S", "4c", 0.4926, 0.25, 0.6183]], "relaxed_in": "r²SCAN+rVV10", "starting_structure": "a calculated one from the Alexandria database"}, "ground_state": {"method": "r²SCAN+rVV10", "program": "our DFT code", "energy_above_hull_meV_per_atom": 48, "magnetic_order": "none"}, "notes_on_the_results": {"notes": ["Aligned by the mean electrostatic potential, HSE06's valence-band top lies 0.30 eV below r²SCAN+rVV10's, and its conduction-band bottom 0.26 eV above r²SCAN+rVV10's, whose gap is 1.03 eV with the supercell's settings. Unless it is said below, a deep level stays put while those edges move, so its depth changes by that edge's shift.", "At a charge of +1, it has 6 S at 2.45 to 2.69 Å, where Sc had 6 S at 2.50 to 2.65 Å. At a charge of −1, it has 6 S at 2.50 to 2.71 Å, where Sc had 6 S at 2.50 to 2.65 Å.", "These energies put the crystal 48 meV per atom above its competing phases of other formulas, so it is taken as level with them, which narrows the chemical potentials' range or fixes them.", "Where Zr has a partly filled d or f shell, its levels are less sure, since r²SCAN misplaces such a shell. At a charge of −1 the extra electrons spread widely from each of the search's usual starting structures that settled in PBEsol, whose conduction band lies too low. So four distorted starting structures were relaxed again at a k-point where that band lies 0.75 eV higher. The lowest structure that kept those electrons localised was relaxed in r²SCAN+rVV10 at the usual k-point, and kept them there too.", "At a charge of −1, but for the move of the conduction-band bottom to HSE06's, electrons are bound hardly more deeply than in the perfect crystal, if at all, and may lie on the host. So that charge isn't counted. Whether a charge more negative than +1 is stable isn't known, since that turns on an energy that this method can't give.", "These numbers aren't settled, and are only for information. With the Fermi level at the valence-band top, the formation energy came out at 2.10 eV at a charge of −1. Counted from the valence-band top, the runs put the level (+1/−1) at 1.49 eV.", "With the Fermi level less than 0.87 eV above the valence-band top its energy is below zero, so it would form until it had pushed the Fermi level back.", "The remaining notes are on the crystal's structure and ground state.", "At its size, the gap in r²SCAN+rVV10 is typically 20 to 40% too narrow, by our tests, and can be under half the real one."], "on_the_method": {"known_error": "Twenty donors' levels were 0.15 eV from measured ones on average, but the seven deeper than 0.1 eV were 0.4 off and the worst 1.4; formation energies were 0.5 eV off for Schottky and Frenkel pairs, nearly all in halides, and a like calculation of neutral oxygen vacancies was 0.8 eV off."}}, "run_times": {"this_property": ["Our DFT code, r²SCAN single point, 2 runs (20 atoms): 14 s (20 k-points) and 29 s (84 k-points) on 4 vCPUs (AMD EPYC).", "Our DFT code, r²SCAN single point with band energies (20 atoms, 20 k-points, bands at 66 k-points): 11 s on 16 vCPUs (AMD EPYC).", "Our DFT code, r²SCAN single point with band energies, 5 runs (20 atoms): from 13 s (20 k-points, bands at 5 k-points) to 19 s (20 k-points, bands at 14 k-points) on 4 vCPUs (AMD EPYC), summing to 83 s.", "Our DFT code, HSE06 single point with band energies (20 atoms, 48 k-points, bands at 2 k-points): 2.0 min on 32 vCPUs (AMD EPYC).", "Our DFT code, r²SCAN DFPT Γ-point phonons, permittivity and Born charges with their ground state (20 atoms, 60 k-points, further k-points of its own for the field's response): 2.6 min on 16 vCPUs (AMD EPYC).", "pydefect, finite-size charge corrections, 11 runs: 2 to 3 s each on 4 vCPUs (Intel Xeon), summing to 27 s.", "Its runs, timed or not, include those on the perfect crystal, and any on an element, but not those behind its hull of competing phases."]}}